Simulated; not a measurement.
{"formula": "Mn2Al3", "space_group": "P4_132", "property": "dilute substitutional solute", "of": {"solute": "Ru"}, "method": {"name": "r²SCAN supercell, relaxed in a fixed cell and corrected for its strain", "program": "dft", "known_error": "In pure non-magnetic metals, plain r²SCAN missed 22 measured heats of solution by 0.13 eV on average and up to 0.5, 32 changes of volume by 0.6 Å³ and up to 3.8, with transition metals' the worst, and 18 bindings with a vacancy by 0.07 eV and up to 0.2, and all three heats at saturation were 0.3 to 0.7 eV too high; no compound was checked; no magnet was checked in this functional."}, "notes": ["One atom of Ru took the place of one of Mn or Al in an antiferromagnetic supercell of 80 atoms that repeats every 11.3 Å, and the atoms were relaxed in the fixed cell. Each of six unlike sites was calculated.", "The remaining notes are on the crystal's structure and ground state.", "r²SCAN can give a metal moments that are too large, or that the real one lacks, and can choose the wrong order."], "caution": "The crystal's structure or ground state is in some doubt; see the notes after the results.", "structure": {"cell": {"a": 6.538}, "sites": [["Mn", "8c", 0.0638, 0.0638, 0.0638], ["Al", "12d", 0.125, 0.2011, 0.4511]], "relaxed_in": "r²SCAN", "starting_structure": "a calculated one from the Materials Project"}, "values": {"replaces": "Mn", "heat_of_solution_from_its_element_eV": -1.35, "chemical_potential_of_the_replaced_atom_for_that_heat_from_its_element_eV": -0.49, "heat_of_solution_at_saturation_eV": 0.64, "change_of_volume_Å3_per_solute_atom": 2.7}, "ground_state": {"method": "r²SCAN", "program": "dft", "energy_above_hull_meV_per_atom": 92, "magnetic_order": "antiferromagnetic"}, "notes_on_the_results": {"notes": ["Its heat of solution on Mn is −1.35 eV, counted from hcp Ru (space group P6_3/mmc), so dissolving it gives off heat. By these energies the host lies above a mixture of other phases, and so can't grow in equilibrium. The conditions that those would set stand in for its growth, with a chemical potential, counted from the element at 0 K, of −0.49 eV for Mn. The heat would be −1.27 eV on Mn, −1.15 eV on Al, −1.12 eV on Al, −1.11 eV on Al and −1.00 eV on Al. At saturation the heat on Mn is 0.64 eV, with chemical potentials, counted from the elements at 0 K, of −1.99 eV for Ru and −0.49 eV for Mn, in equilibrium with solid Mn₃Al₅ from Alexandria, solid MnAl from the Materials Project and solid RuAl₂ from the Materials Project. That heat depends on how stable solid Mn₃Al₅ really is, for which only a predicted structure was used. The higher the heat at saturation, the less dissolves. The host lies 92 meV per atom above its competing phases of other formulas, and is taken as level with them for the chemical potentials, which is a convention: setting them by the host and some of those phases could move a heat by many times that much.", "With the Ru on Mn, relaxing moves the nearest atoms: 3 Mn by 0.05 Å outwards on average; 9 Al by under 0.01 Å on average. The Ru ends 0.09 Å off the site, and as nearest neighbours has 3 Mn at 2.49 to 2.53 Å and 9 Al at 2.59 to 2.82 Å. By the cell's stress and the host's bulk modulus, each atom of Ru would swell the crystal by 2.7 Å³, or 19% of a mean atom's volume. The Ru itself has next to no moment. The cell has a net moment of 1.94 μB.", "On Mn the Ru would change the volume by +2.0 Å³, has next to no moment, and has 3 Mn at 2.48 to 2.53 Å and 9 Al at 2.60 to 2.78 Å. On Al it would change the volume by −2.5 Å³, has a moment of 0.29 μB, and has 6 Al at 2.60 to 2.67 Å and 6 Mn at 2.66 to 2.86 Å. On Al it would change the volume by −2.1 Å³, has next to no moment, and has 6 Al at 2.62 to 2.66 Å and 6 Mn at 2.69 to 2.82 Å. On Al it would change the volume by −2.4 Å³, has next to no moment, and has 6 Al at 2.61 to 2.71 Å and 6 Mn at 2.69 to 2.84 Å.", "No site between the atoms was calculated. Each cell was relaxed again after the Ru had been pushed 0.3 Å off its place, so that no symmetry could hold it. That gained no more than 0.02 eV. A lower form may still have been missed. Zero-point motion and the entropy of vibrations are left out.", "The remaining notes are on the crystal's structure and ground state.", "In its magnetic order, a distortion strains the crystal by up to 0.9% and shifts atoms by up to 0.04 Å, which is averaged out in the structure that is given."]}, "run_times": {"this_property": ["Choice of a supercell: 1 s on 16 vCPUs (Intel Xeon).", "r²SCAN single point (40 atoms, 250 k-points, spin-polarised): 69 s on 16 vCPUs (AMD EPYC).", "r²SCAN single point, 20 runs (spin-polarised): from 49 s (40 atoms, 250 k-points) to 8.8 min (80 atoms, 5×5×5 k-mesh) on 16 vCPUs (AMD EPYC), summing to 67 min.", "r²SCAN relaxation in a fixed cell, 18 runs (80 atoms, 16 k-points, spin-polarised): from 81 s to 2.8 min (both of those: 5 steps) on 16 vCPUs (AMD EPYC), summing to 38 min.", "Together these used 28 vCPU-hours.", "Its runs, timed or not, include those on the perfect crystal, but not any shared ones behind its elements' energies and its competing phases."]}}